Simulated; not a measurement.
{"material": "Si₀.₂₁₈₇₅Ge₀.₇₅Sn₀.₀₃₁₂₅/Ge on Ge(001)", "family": "junctions of silicon, germanium and tin", "design": {"substrate": "Ge", "face": "001", "first": "Si0.21875Ge0.75Sn0.03125", "second": "Ge"}, "junction": "Si₀.₂₁₈₇₅Ge₀.₇₅Sn₀.₀₃₁₂₅/Ge on Ge(001)", "substrate": "Ge", "face": "001", "method": "VASP. Each layer is strained to the substrate's lattice and relaxed in r²SCAN+rVV10. Its band edges are HSE06's, plus the shift that spin–orbit coupling gives the valence edge in r²SCAN. A superlattice of the two, relaxed in r²SCAN, lines them up. An alloy's conduction edge is the centre of its lowest unfolded valley. Its valence edge comes from the centre of its cell's three top levels, split again by the standard three-band formula, with its parents' calculated splitting under this strain and the cell's own strength of spin–orbit coupling.", "check_against_measurements": {"summary": "Against 19 measured junctions on (001), the barrier for holes missed by 0.10 eV on average, which passed narrowly. Most were measured by only one laboratory each, 17 have pure silicon as one side, and only three differ in tin, by up to 10%. The four barriers for electrons all join silicon to alloys with at most 35% germanium, so those in germanium-rich or tin alloys are unchecked, as are junctions of germanium with its tin alloys, the (110) face and the gaps.", "properties": {"barrier for holes": {"bar": "met", "least_change_taken_as_resolved": "0.2 eV"}, "barrier for electrons": {"bar": "missed, with only four measured junctions against the six needed, though those were 0.05 eV off on average", "least_change_taken_as_resolved": "0.2 eV"}}}, "limits": "The atoms are at rest and the interfaces abrupt. Each layer is taken as coherent and uniform, whether or not it could be grown so. This method's gaps are mostly too small, by up to about 0.3 eV in cubic III–V compounds, 0.5 in cubic II–VI ones and 0.9 in ZnO, so it can close a narrow gap that is really open. Against the centre of the top levels in cells of 256 atoms, in r²SCAN without spin–orbit coupling, an alloy's valence edge was mostly within 0.04 eV, but up to 0.12 too low in alloys of very unlike anions, whose highest, partly localised level lay up to 0.18 above it. The small cell also mixes the valleys, so the conduction edge can lie 0.3 eV above the cell's lowest level, and is then uncertain by about 0.1.", "definition": "A barrier is the step in energy that a carrier meets in passing from the first layer into the second, as the mean of the superlattice's two interfaces. For electrons it is the second layer's conduction edge less the first's, and for holes the first layer's valence edge less the second's.", "barriers_eV": {"HSE06": {"electrons": -0.005, "holes": -0.093}, "HSE06 with spin–orbit coupling": {"electrons": -0.005, "holes": -0.117}}, "alignment_as_calculated": "of type I, with both carriers in the second layer, though its smaller barrier is near enough to zero for the method's error to change the type", "first_layer": {"material": "Si0.21875Ge0.75Sn0.03125", "cell": "one special quasirandom structure of 32 atoms", "unstrained_a_by_Vegards_law_A": 5.63, "mean_strain_in_plane_percent": 0.36, "strain_along_growth_axis_percent": -0.36, "mean_tensile_stress_in_plane_GPa": 0.6, "mean_bond_lengths_A": {"Ge–Ge": 2.449, "Ge–Sn": 2.572, "Si–Ge": 2.415, "Si–Si": 2.369, "Si–Sn": 2.536}, "band_gap_eV": {"HSE06": 0.91, "HSE06 with spin–orbit coupling": 0.838}, "HSE06_valleys_above_conduction_edge_eV": {"Δ": [0.1, 0.1, 0.0], "L": [0.05, 0.05, 0.05, 0.03], "X": [0.2, 0.19, 0.13], "Γ": [0.43]}, "splitting_of_top_two_valence_bands_from_its_parents_under_this_strain_eV": 0.033, "small_cells_own_highest_level_above_the_valence_edge_eV": -0.005, "structure_before_relaxing": {"cell_A": [[7.99, 0.0, 0.0], [0.0, 7.99, 0.0], [0.0, 0.0, 11.223]], "symbols": ["Si", "Si", "Ge", "Ge", "Ge", "Ge", "Ge", "Ge", "Ge", "Si", "Ge", "Ge", "Si", "Ge", "Ge", "Ge", "Ge", "Si", "Ge", "Ge", "Ge", "Ge", "Ge", "Ge", "Ge", "Ge", "Si", "Sn", "Ge", "Ge", "Ge", "Si"], "positions_A": [[0.0, 0.0, 0.701], [1.998, 0.0, 2.104], [1.998, 1.998, 3.507], [0.0, 1.998, 4.91], [0.0, 0.0, 6.313], [1.998, 0.0, 7.715], [1.998, 1.998, 9.118], [0.0, 1.998, 10.521], [0.0, 3.995, 0.701], [1.998, 3.995, 2.104], [1.998, 5.993, 3.507], [0.0, 5.993, 4.91], [0.0, 3.995, 6.313], [1.998, 3.995, 7.715], [1.998, 5.993, 9.118], [0.0, 5.993, 10.521], [3.995, 0.0, 0.701], [5.993, 0.0, 2.104], [5.993, 1.998, 3.507], [3.995, 1.998, 4.91], [3.995, 0.0, 6.313], [5.993, 0.0, 7.715], [5.993, 1.998, 9.118], [3.995, 1.998, 10.521], [3.995, 3.995, 0.701], [5.993, 3.995, 2.104], [5.993, 5.993, 3.507], [3.995, 5.993, 4.91], [3.995, 3.995, 6.313], [5.993, 3.995, 7.715], [5.993, 5.993, 9.118], [3.995, 5.993, 10.521]]}, "structure_after_relaxing": {"cell_A": [[7.99, 0.0, 0.0], [0.0, 7.99, 0.0], [0.0, 0.0, 11.219]], "symbols": ["Si", "Si", "Ge", "Ge", "Ge", "Ge", "Ge", "Ge", "Ge", "Si", "Ge", "Ge", "Si", "Ge", "Ge", "Ge", "Ge", "Si", "Ge", "Ge", "Ge", "Ge", "Ge", "Ge", "Ge", "Ge", "Si", "Sn", "Ge", "Ge", "Ge", "Si"], "positions_A": [[0.0, 0.011, 0.728], [1.958, 0.008, 2.06], [1.991, 1.998, 3.456], [0.004, 2.021, 4.912], [-0.001, -0.007, 6.302], [1.983, 0.008, 7.738], [1.972, 1.995, 9.145], [-0.0, 1.965, 10.565], [0.026, 3.982, 0.705], [1.986, 3.988, 2.075], [1.901, 5.993, 3.386], [-0.022, 5.968, 4.885], [-0.005, 4.001, 6.297], [1.954, 3.988, 7.72], [2.017, 5.996, 9.146], [0.005, 6.022, 10.558], [4.0, -0.032, 0.727], [6.038, -0.014, 2.08], [6.0, 1.971, 3.48], [3.991, 1.99, 4.889], [3.992, 0.081, 6.376], [6.003, 0.012, 7.744], [6.017, 1.999, 9.152], [3.994, 1.998, 10.537], [3.972, 4.027, 0.707], [6.008, 4.011, 2.095], [6.091, 6.02, 3.407], [4.013, 6.001, 4.861], [3.997, 3.915, 6.368], [6.033, 3.984, 7.726], [5.973, 5.992, 9.152], [3.991, 5.993, 10.531]]}}, "second_layer": {"material": "Ge", "cell": "four atoms", "unstrained_a_by_Vegards_law_A": 5.65, "mean_strain_in_plane_percent": 0.0, "strain_along_growth_axis_percent": 0.0, "mean_tensile_stress_in_plane_GPa": -0.0, "mean_bond_lengths_A": {"Ge–Ge": 2.447}, "band_gap_eV": {"HSE06": 0.812, "HSE06 with spin–orbit coupling": 0.716}, "HSE06_valleys_above_conduction_edge_eV": {"L": [-0.0, -0.0, 0.0, 0.0], "Γ": [0.09], "Δ": [0.24, 0.24, 0.24], "X": [0.44, 0.44, 0.44]}, "r2SCAN_splitting_of_top_two_valence_bands_eV": 0.0, "structure_before_relaxing": {"cell_A": [[3.995, 0.0, 0.0], [0.0, 3.995, 0.0], [0.0, 0.0, 5.65]], "symbols": ["Ge", "Ge", "Ge", "Ge"], "positions_A": [[0.0, 0.0, 0.706], [1.998, 0.0, 2.119], [1.998, 1.998, 3.531], [0.0, 1.998, 4.944]]}, "structure_after_relaxing": {"cell_A": [[3.995, 0.0, 0.0], [0.0, 3.995, 0.0], [0.0, 0.0, 5.65]], "symbols": ["Ge", "Ge", "Ge", "Ge"], "positions_A": [[0.0, 0.0, 0.706], [1.998, 0.0, 2.119], [1.998, 1.998, 3.531], [0.0, 1.998, 4.944]]}}, "superlattice_before_relaxing": {"cell_A": [[7.99, 0.0, 0.0], [0.0, 7.99, 0.0], [0.0, 0.0, 33.779]], "symbols": ["Si", "Si", "Ge", "Ge", "Ge", "Ge", "Ge", "Ge", "Ge", "Si", "Ge", "Ge", "Si", "Ge", "Ge", "Ge", "Ge", "Si", "Ge", "Ge", "Ge", "Ge", "Ge", "Ge", "Ge", "Ge", "Si", "Sn", "Ge", "Ge", "Ge", "Si", "Si", "Si", "Ge", "Ge", "Ge", "Si", "Ge", "Ge", "Ge", "Si", "Ge", "Ge", "Ge", "Ge", "Si", "Sn", "Ge", "Ge", "Ge", "Ge", "Ge", "Ge", "Ge", "Ge", "Ge", "Ge", "Ge", "Ge", "Ge", "Ge", "Ge", "Ge", "Ge", "Ge", "Ge", "Ge", "Ge", "Ge", "Ge", "Ge", "Ge", "Ge", "Ge", "Ge", "Ge", "Ge", "Ge", "Ge", "Ge", "Ge", "Ge", "Ge", "Ge", "Ge", "Ge", "Ge", "Ge", "Ge", "Ge", "Ge", "Ge", "Ge", "Ge", "Ge"], "positions_A": [[0.0, 0.011, 0.728], [1.958, 0.008, 2.06], [1.991, 1.998, 3.456], [0.004, 2.021, 4.912], [7.989, 7.983, 6.302], [1.983, 0.008, 7.738], [1.972, 1.995, 9.145], [7.99, 1.965, 10.565], [0.026, 3.982, 0.705], [1.986, 3.988, 2.075], [1.901, 5.993, 3.386], [7.968, 5.968, 4.885], [7.985, 4.001, 6.297], [1.954, 3.988, 7.72], [2.017, 5.996, 9.146], [0.005, 6.022, 10.558], [4.0, 7.958, 0.727], [6.038, 7.976, 2.08], [6.0, 1.971, 3.48], [3.991, 1.99, 4.889], [3.992, 0.081, 6.376], [6.003, 0.012, 7.744], [6.017, 1.999, 9.152], [3.994, 1.998, 10.537], [3.972, 4.027, 0.707], [6.008, 4.011, 2.095], [6.091, 6.02, 3.407], [4.013, 6.001, 4.861], [3.997, 3.915, 6.368], [6.033, 3.984, 7.726], [5.973, 5.992, 9.152], [3.991, 5.993, 10.531], [0.0, 0.011, 11.947], [1.958, 0.008, 13.28], [1.991, 1.998, 14.675], [0.004, 2.021, 16.132], [0.026, 3.982, 11.925], [1.986, 3.988, 13.294], [1.901, 5.993, 14.605], [7.968, 5.968, 16.104], [4.0, 7.958, 11.947], [6.038, 7.976, 13.299], [6.0, 1.971, 14.7], [3.991, 1.99, 16.108], [3.972, 4.027, 11.926], [6.008, 4.011, 13.314], [6.091, 6.02, 14.626], [4.013, 6.001, 16.08], [7.99, 7.99, 17.535], [1.998, 7.99, 18.948], [1.998, 1.998, 20.36], [7.99, 1.998, 21.773], [7.99, 7.99, 23.185], [1.998, 7.99, 24.598], [1.998, 1.998, 26.01], [7.99, 1.998, 27.423], [7.99, 7.99, 28.835], [1.998, 7.99, 30.248], [1.998, 1.998, 31.66], [7.99, 1.998, 33.073], [7.99, 3.995, 17.535], [1.998, 3.995, 18.948], [1.998, 5.993, 20.36], [7.99, 5.993, 21.773], [7.99, 3.995, 23.185], [1.998, 3.995, 24.598], [1.998, 5.993, 26.01], [7.99, 5.993, 27.423], [7.99, 3.995, 28.835], [1.998, 3.995, 30.248], [1.998, 5.993, 31.66], [7.99, 5.993, 33.073], [3.995, 7.99, 17.535], [5.993, 7.99, 18.948], [5.993, 1.998, 20.36], [3.995, 1.998, 21.773], [3.995, 7.99, 23.185], [5.993, 7.99, 24.598], [5.993, 1.998, 26.01], [3.995, 1.998, 27.423], [3.995, 7.99, 28.835], [5.993, 7.99, 30.248], [5.993, 1.998, 31.66], [3.995, 1.998, 33.073], [3.995, 3.995, 17.535], [5.993, 3.995, 18.948], [5.993, 5.993, 20.36], [3.995, 5.993, 21.773], [3.995, 3.995, 23.185], [5.993, 3.995, 24.598], [5.993, 5.993, 26.01], [3.995, 5.993, 27.423], [3.995, 3.995, 28.835], [5.993, 3.995, 30.248], [5.993, 5.993, 31.66], [3.995, 5.993, 33.073]]}, "superlattice_after_relaxing": {"cell_A": [[7.99, 0.0, 0.0], [0.0, 7.99, 0.0], [0.0, 0.0, 33.779]], "symbols": ["Si", "Si", "Ge", "Ge", "Ge", "Ge", "Ge", "Ge", "Ge", "Si", "Ge", "Ge", "Si", "Ge", "Ge", "Ge", "Ge", "Si", "Ge", "Ge", "Ge", "Ge", "Ge", "Ge", "Ge", "Ge", "Si", "Sn", "Ge", "Ge", "Ge", "Si", "Si", "Si", "Ge", "Ge", "Ge", "Si", "Ge", "Ge", "Ge", "Si", "Ge", "Ge", "Ge", "Ge", "Si", "Sn", "Ge", "Ge", "Ge", "Ge", "Ge", "Ge", "Ge", "Ge", "Ge", "Ge", "Ge", "Ge", "Ge", "Ge", "Ge", "Ge", "Ge", "Ge", "Ge", "Ge", "Ge", "Ge", "Ge", "Ge", "Ge", "Ge", "Ge", "Ge", "Ge", "Ge", "Ge", "Ge", "Ge", "Ge", "Ge", "Ge", "Ge", "Ge", "Ge", "Ge", "Ge", "Ge", "Ge", "Ge", "Ge", "Ge", "Ge", "Ge"], "positions_A": [[0.001, 0.022, 0.703], [1.947, 0.017, 2.055], [1.982, 1.998, 3.456], [0.006, 2.022, 4.918], [7.99, 7.978, 6.294], [1.986, 0.004, 7.726], [1.973, 1.995, 9.129], [7.99, 1.966, 10.552], [0.028, 3.969, 0.672], [1.977, 3.977, 2.063], [1.896, 5.99, 3.364], [7.969, 5.966, 4.872], [7.986, 4.004, 6.289], [1.956, 3.989, 7.705], [2.018, 5.993, 9.133], [0.005, 6.021, 10.545], [4.003, 7.986, 0.759], [6.053, 7.984, 2.077], [6.011, 1.972, 3.481], [3.992, 1.989, 4.875], [3.993, 0.077, 6.359], [6.002, 0.008, 7.731], [6.017, 1.999, 9.135], [3.995, 2.001, 10.519], [3.973, 3.998, 0.719], [6.02, 4.003, 2.083], [6.1, 6.018, 3.388], [4.015, 5.999, 4.835], [3.998, 3.916, 6.35], [6.034, 3.985, 7.71], [5.973, 5.989, 9.139], [3.992, 5.989, 10.513], [-0.0, 0.01, 11.932], [1.966, 0.007, 13.251], [2.0, 1.99, 14.649], [0.004, 1.992, 16.081], [0.025, 3.982, 11.916], [1.989, 3.989, 13.282], [1.909, 6.0, 14.587], [7.967, 6.002, 16.069], [3.999, 7.957, 11.916], [6.03, 7.975, 13.272], [5.988, 1.962, 14.677], [3.988, 1.982, 16.102], [3.972, 4.029, 11.912], [6.005, 4.013, 13.305], [6.082, 6.03, 14.609], [4.014, 6.007, 16.08], [7.991, 7.993, 17.508], [1.971, 8.007, 18.968], [1.967, 2.005, 20.386], [7.99, 2.001, 21.825], [7.99, 7.98, 23.208], [2.001, 7.986, 24.614], [1.999, 2.0, 26.023], [7.989, 2.0, 27.435], [7.989, 7.991, 28.847], [2.004, 7.99, 30.248], [2.007, 1.983, 31.672], [7.991, 1.96, 33.065], [7.983, 3.996, 17.492], [1.975, 3.982, 18.944], [1.993, 5.989, 20.354], [7.987, 5.991, 21.775], [7.989, 4.008, 23.21], [2.001, 4.001, 24.612], [2.001, 5.992, 26.03], [7.99, 5.991, 27.438], [7.992, 3.995, 28.856], [1.997, 3.995, 30.277], [1.996, 6.007, 31.676], [7.999, 6.026, 33.107], [3.988, 8.074, 17.607], [6.013, 8.013, 18.962], [6.019, 2.0, 20.395], [3.991, 2.0, 21.772], [3.993, 7.99, 23.187], [5.986, 7.987, 24.612], [5.99, 2.001, 26.021], [3.996, 2.002, 27.44], [3.999, 7.988, 28.842], [5.989, 7.987, 30.259], [5.987, 1.99, 31.671], [3.999, 1.987, 33.099], [3.997, 3.91, 17.577], [6.01, 3.974, 18.954], [5.993, 5.992, 20.35], [3.994, 5.992, 21.768], [3.993, 3.997, 23.189], [5.987, 4.0, 24.611], [5.988, 5.991, 26.028], [3.996, 5.988, 27.442], [3.996, 3.997, 28.862], [5.996, 3.999, 30.274], [5.999, 6.0, 31.689], [3.992, 6.003, 33.092]]}, "run_times": ["r²SCAN+rVV10 relaxation of a strained layer in VASP, 2 runs (4 to 32 atoms): 76 to 1,072 s each on 16 vCPUs (AMD EPYC, Intel Xeon).", "r²SCAN and HSE06 levels of a strained layer in VASP, 2 runs (4 to 32 atoms): 237 to 3,770 s each on 16 vCPUs (AMD EPYC, Intel Xeon).", "r²SCAN levels of a strained layer, without and with spin–orbit coupling, in VASP, 2 runs (4 to 32 atoms): 44 to 737 s each on 16 vCPUs (AMD EPYC, Intel Xeon).", "r²SCAN relaxation of the superlattice in VASP (96 atoms): 1,931 s on 60 vCPUs (AMD EPYC)."]}